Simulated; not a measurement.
{"formula": "Y4GaS3", "space_group": "I4/mmm", "property": "optical response and colour of a metal", "method": {"name": "r²SCAN", "program": "dft", "known_error": "In our tests on 21 metals, its reflectance near 633 nm missed the measured one by 4 percentage points in the median, but by 19 to 28 in copper, TiN and AuAl₂, and in an earlier test by 38 in VN."}, "notes": ["The spectrum is that of independent particles, without local fields or spin–orbit coupling. The free electrons' damping isn't calculated, but taken as 0.1 eV. The transitions between bands are smeared by 0.1 eV, and their lifetimes, which would smooth peaks and dips, are left out.", "A reflectance is a flat surface's at normal incidence, and the colour is that of its mirror reflection in daylight. They and ε are means over polarisations. The film is free-standing and has that mean ε, and the sunlight is AM1.5G. The sphere is far smaller than the wavelength, and a value for a range is a mean over photon energy.", "The lowest plasmon is taken as the first energy at which ε₁ rises through zero with an ε₂ under 2, or under 5 if that zero is sharp. The strongest peak of energy loss can lie far higher. Over 8 eV ε₁ often grazes zero, so the plasmon can be many eV wide, and another zero could have counted. Its energy hasn't been tested against measurement."], "structure": {"cell": {"a": 5.628, "c": 11.288}, "sites": [["Y", "4c", 0, 0.5, 0], ["Y", "4e", 0, 0, 0.2508], ["Ga", "2a", 0, 0, 0], ["S", "2b", 0, 0, 0.5], ["S", "4d", 0, 0.5, 0.25]], "relaxed_in": "r²SCAN", "starting_structure": "a calculated one, made by putting other elements into a structure from the Materials Project or the Crystallography Open Database and relaxing it with the learned potential PET-OMat"}, "values": {"unscreened_plasma_energy_of_free_electrons_eV": 3.29, "least_unscreened_plasma_energy_over_polarisations_eV": 2.99, "polarisation_of_plasmon_and_onset": "across c", "lowest_plasmon_eV": 15.19, "interband_onset_eV": null, "reflectance_percent": {"450 nm": 33, "550 nm": 39, "633 nm": 44, "650 nm": 45}, "permittivity_at_633_nm": {"ε1": 0.03, "ε2": 11}, "interband_ε2": {"0.5 eV": 22, "0.75 eV": 14, "1 eV": 15, "1.25 eV": 17, "1.5 eV": 14, "2 eV": 11, "3 eV": 7.2, "5 eV": 5.4}, "colour_CIELAB": {"L*": 69, "a*": 4, "b*": 8, "C*": 9}, "sunlight_absorbed_by_an_opaque_piece_percent": 55, "daylight_through_a_10_nm_film_percent": 45, "width_of_hyperbolic_range_eV": 0.0, "absorption_of_a_small_sphere_in_water_um2_per_um3": {"400 to 700 nm": 24, "700 to 1350 nm": 8.5}, "mean_interband_ε2_from_800_to_2500_nm": 16}, "ground_state": {"method": "r²SCAN", "program": "dft", "energy_above_hull_meV_per_atom": 0, "magnetic_order": "none"}, "notes_on_the_results": {"notes": ["The free electrons' plasma energy is 3.29 eV (3.4 across c and 3.0 along c). The plasmon is given for light polarised across c, where the crystal conducts best. That polarisation's ε₁ first rises through zero at 0.93 eV, but with an ε₂ of 17 that is too damped to count as a plasmon. The lowest zero that is sharp, or has little loss, is the plasmon at 15.19 eV.", "Up to 8 eV, the mean ε₂ of the transitions between bands has a local peak of 17 at 1.2 eV. For light polarised across c, the ε₂ of the transitions between bands is already over 1 at 0.3 eV, the lowest energy that is looked at, so no onset is given. A clear window, in which it stays under 1 just above the plasmon, is looked for only where the plasmon lies under 5 eV.", "At 633 nm, by axis, ε is −0.79 + 9.6i across c and 1.7 + 15i along c. Depending on the polarisation, it reflects 43% across c and 47% along c, a contrast of 4 points.", "Between 0.5 and 5 eV, a small sphere of it in water absorbs with its most prominent peak at 3.64 eV, where its cross-section for each volume is 40 μm² per μm³ and ε is 1.4 + 4.6i. The sphere's plasmon needs ε₁ near −3.5 and a small ε₂.", "From 1.19 eV to 2.02 eV, ε₁ is negative for one polarisation and positive for another, and that is the widest of several such stretches. But to count as hyperbolic it has to be larger in size than ε₂ in both, and no such range is 0.05 eV wide. Within that stretch it comes nearest at 1.84 eV, where ε is −1.1 + 11i across c and 2.6 + 14i along c."]}, "run_times": {"this_property": ["r²SCAN single point with independent-particle optics (8 atoms, 392 k-points, 196-point k-mesh for the optics, 110 bands, k·p interpolation between the k-points): 30 s on 4 vCPUs (AMD EPYC)."]}}